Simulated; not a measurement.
{"formula": "Ag3BrCl4", "space_group": "Cc", "property": "band gap", "method": {"name": "HSE06, without phonons or spin–orbit coupling", "program": "dft", "known_error": "We have no test on such magnets, and in our tests on 44 magnetic insulators of 3d metals HSE06 missed the measured gap by 0.7 eV on average."}, "notes": ["HSE06's band edges were sought on its k-mesh, at points where the ground state's bands lie at or near their edges, and where its own levels pointed to a narrower gap. So a place that symmetry doesn't fix is usually taken from those bands, and is only rough.", "Coordinates of k are in the reciprocal axes of the conventional cell.", "The remaining notes are on the crystal's structure and ground state.", "r²SCAN+rVV10 can choose the wrong magnetic order, or give one to a crystal that really has none."], "structure": {"cell": {"a": 12.562, "b": 6.516, "c": 10.336, "beta": 112.89}, "sites": [["Ag", "4a", 0, -0.0003, 0], ["Ag", "4a", 0.1024, 0.4852, 0.6948], ["Ag", "4a", 0.3863, -0.0007, 0.2953], ["Br", "4a", 0.2993, 0.3417, 0.3477], ["Cl", "4a", 0.0825, 0.3145, 0.9426], ["Cl", "4a", 0.1917, 0.151, 0.649], ["Cl", "4a", 0.4056, 0.1934, 0.0486], ["Cl", "4a", 0.4975, 0.289, 0.7476]], "relaxed_in": "r²SCAN+rVV10", "starting_structure": "a calculated one from the Alexandria database"}, "values": {"band_gap_eV": 0.49, "gap_type": "indirect, but nearly direct", "valence_top_at": "near k = (0.33, 0.39, −0.5)", "conduction_bottom_at": "zone-boundary point k = (0.5, 0.5, −0.5)", "least_direct_gap_eV": 0.5, "least_direct_gap_at": "zone-boundary point k = (0.5, 0.5, −0.5)", "sizes_of_the_largest_moments_within_atomic_spheres_μB": {"Ag": 0.31, "Br": 0.3, "Cl": 0.18}}, "ground_state": {"method": "r²SCAN+rVV10", "program": "dft", "energy_above_hull_meV_per_atom": 31, "band_gap_eV": 0.08, "magnetic_order": "antiferromagnetic"}, "notes_on_the_results": {"notes": ["At their nearest, the two edges' k-points lie 0.14 Å⁻¹ apart."]}, "run_times": {"this_property": ["HSE06 single point with band energies, 2 runs (16 atoms, 24 k-points, spin-polarised): 2.8 min (bands at 9 k-points) and 3.2 min (bands at 8 k-points) on 16 vCPUs (Intel Xeon).", "PBEsol+U single point (16 atoms, 15 k-points, spin-polarised): 22 s on 4 vCPUs (Intel Xeon).", "HSE06 single point (16 atoms, 24 k-points, spin-polarised): 87 s on 16 vCPUs (Intel Xeon).", "Together these used 2.0 vCPU-hours."]}}